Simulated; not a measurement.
{"formula": "V2SiO4", "space_group": "Fd-3m", "property": "lattice thermal conductivity", "of": {"temperature_K": 300}, "method": {"name": "the phonons' Boltzmann equation with three-phonon, four-phonon and isotope scattering but none by spins, and wave-like tunnelling between branches, on forces from r²SCAN+U", "program": "The DFT code, phono3py 4.13 and FourPhonon 1.3, with our own scripts for the force constants", "known_error": "In our test of r²SCAN near 300 K on 44 crystals that are bonded in three dimensions, it lay typically 13% above single crystals' measured values and 50% above polycrystals', and one in ten was off by a factor of 2. None of those was a metal or a magnet, or held hydrogen."}, "notes": ["The conductivity is a mean over directions, for the perfect lattice as it is at 0 K, whether or not that survives to this temperature.", "The force constants were fitted to the forces in 22 randomly displaced supercells, with Born charges found by perturbation theory with PBEsol+U, on the crystal as relaxed in that, with a U of 2.4 eV on V.", "The strongest bonds set the cubic forces' share, which says little of a loosely held atom.", "The carriers' medians are weighted by the heat that each mode carries, and that of the free path needn't be the product of the other two. These medians follow whichever modes still carry the heat, so more scattering can raise them.", "Branches are counted from the lowest at each wavevector.", "The phonons' mesh has 729 wavevectors, and a listed mode's share of the heat is that of all its equivalent wavevectors together. The modes nearest Γ also stand for the longer waves that the mesh misses, so their shares, and those of the lowest frequencies, depend on the mesh.", "Tunnelling between branches is in the conductivity, and is left out of the shares of the heat and of the medians.", "The grains' walls are taken to scatter every phonon.", "The crystal is taken as perfectly ordered, and any mixing of its elements on one kind of site, as in a solid solution, would usually lower the conductivity, and greatly if their masses differ widely.", "The heat capacity and the diffusivity too are the vibrations' alone.", "Wavevectors q are in the reciprocal axes of the conventional cell.", "The remaining notes are on the crystal's structure and ground state.", "In our tests on oxides, the gap in r²SCAN with a U missed measured ones by 0.5 eV on average, and was about as often too wide as too narrow.", "r²SCAN+U can choose the wrong magnetic order, or give one to a crystal that really has none."], "caution": "The crystal's structure or ground state is in some doubt; see the notes after the results.", "values": {"conductivity_W_per_m_K": 39, "isotopically_pure_conductivity_W_per_m_K": 40, "conductivity_in_100_nm_grains_W_per_m_K": 19, "frequency_below_which_heat_is_carried_in_100_nm_grains_cm-1": {"50%": 157, "90%": 282}, "percent_of_heat_by_the_lowest_three_branches_in_100_nm_grains": 62, "lattice_thermal_diffusivity_mm2_per_s": 14, "isochoric_heat_capacity_MJ_per_m3_K": 2.84, "heat_carriers": {"median_free_path_nm": 89, "median_speed_km_per_s": 4.4, "median_lifetime_ps": 20, "percent_of_heat_capacity_that_carries_half_the_heat": 1.5}, "frequency_below_which_heat_is_carried_cm-1": {"50%": 109, "90%": 240}, "percent_of_heat_by_frequency_cm-1": {"0 to 50": 11, "50 to 100": 31, "100 to 150": 26, "150 to 200": 15, "200 to 250": 10, "250 to 300": 4, "over 300": 5}, "percent_of_heat_by_branch": {"1": 31, "2": 22, "3": 25, "4": 3, "5": 2, "6": 2, "7 to 42": 14}, "modes_that_carry_the_most_heat": [{"branch": 3, "at": "q = (1/9, 1/9, 1/9)", "equivalent_wavevectors": 8, "frequency_cm-1": 65, "speed_km_per_s": 8.2, "lifetime_ps": 93, "percent_of_heat": 9.3}, {"branch": 1, "at": "q = (1/3, 1/9, 1/9)", "equivalent_wavevectors": 24, "frequency_cm-1": 70, "speed_km_per_s": 4.4, "lifetime_ps": 59, "percent_of_heat": 3.7}, {"branch": 2, "at": "q = (1/3, 1/9, 1/9)", "equivalent_wavevectors": 24, "frequency_cm-1": 74, "speed_km_per_s": 4.9, "lifetime_ps": 43, "percent_of_heat": 3.3}, {"branch": 1, "at": "q = (1/9, 1/9, 1/9)", "equivalent_wavevectors": 8, "frequency_cm-1": 41, "speed_km_per_s": 5.1, "lifetime_ps": 70, "percent_of_heat": 2.8}, {"branch": 2, "at": "q = (1/9, 1/9, 1/9)", "equivalent_wavevectors": 8, "frequency_cm-1": 41, "speed_km_per_s": 5.1, "lifetime_ps": 70, "percent_of_heat": 2.8}, {"branch": 3, "at": "q = (2/9, 2/9, 0)", "equivalent_wavevectors": 12, "frequency_cm-1": 106, "speed_km_per_s": 7.9, "lifetime_ps": 26, "percent_of_heat": 2.8}, {"branch": 1, "at": "q = (2/9, 0, 0)", "equivalent_wavevectors": 6, "frequency_cm-1": 42, "speed_km_per_s": 4.5, "lifetime_ps": 120, "percent_of_heat": 2.7}, {"branch": 2, "at": "q = (2/9, 0, 0)", "equivalent_wavevectors": 6, "frequency_cm-1": 42, "speed_km_per_s": 4.5, "lifetime_ps": 120, "percent_of_heat": 2.7}], "heat_capacity_weighted_anharmonic_linewidth_percent_of_frequency": 0.64, "cubic_forces_at_classical_thermal_displacements_percent_of_harmonic": 15, "four_phonon_percent_of_heat_carrying_phonons_scattering": 4, "tunnelling_percent_of_conductivity": 1}, "structure": {"origin_choice": 2, "cell": {"a": 8.24}, "sites": [["V", "16c", 0, 0, 0], ["Si", "8b", 0.375, 0.375, 0.375], ["O", "32e", 0.2596, 0.2596, 0.2596]], "relaxed_in": "r²SCAN+U (U = 1 eV on V)", "starting_structure": "a calculated one from the Materials Project"}, "ground_state": {"method": "r²SCAN+U", "program": "dft", "energy_above_hull_meV_per_atom": 0, "magnetic_order": "antiferromagnetic"}, "notes_on_the_results": {"notes": ["The forces are those of the antiferromagnetic state that was calculated, at 0 K. Its spins then have less symmetry than the crystal, so the fit averages the force constants over their domains, and misses the harmonic forces by 5.3%. Heat that the spins carry is left out, and so is their scattering of phonons. That scattering would lower the lattice's part, above all where the spins are disordered. In our test at 300 K, MnF₂, MnO and MnTe, and NiO and Fe₂O₃ with a U, came out at 0.7 to 1.4 times their measured conductivities, but Cr₂O₃ at 3.4 times.", "The conductivity would be 4% higher without four-phonon scattering, and 1% lower in the relaxation-time approximation.", "Our own correction for the longest sound waves, which phono3py's mesh samples poorly, gives 12% of the conductivity.", "By the fitted force constants, the lowest optical mode at Γ is 206 cm⁻¹, with 84% of its kinetic energy on V and 16% on O; and the lowest mode of the waves that double the cell, at L, is 157 cm⁻¹, moving the atoms mostly across the wavevector, with 69% of its kinetic energy on V and 27% on O. A mode can be low because its atoms are heavy, so these shares needn't show which atom is held most loosely.", "A separate calculation of its harmonic spectrum, by frozen waves, found no imaginary mode at its own wavevectors.", "The remaining notes are on the crystal's structure and ground state.", "The crystal's relaxation began in space group Imma with 14 atoms in the primitive cell, and ended within 0.03 Å of the higher symmetry of space group Fd-3m.", "In its magnetic order, a distortion shifts atoms by up to 0.04 Å, which is averaged out in the structure that is given."]}, "run_times": {"this_property": ["Drawing of randomly displaced supercells: 1 s on 4 vCPUs (AMD EPYC).", "r²SCAN+U single point, 26 runs (spin-polarised): from 18 s (84 atoms, 4 k-points) to 1.8 min (140 atoms, 2×2×2 k-mesh) on 16 vCPUs (AMD EPYC), summing to 19 min.", "PBEsol+U single point, 2 runs (28 atoms, spin-polarised): 16 s (36 k-points) and 27 s (150 k-points) on 4 vCPUs (AMD EPYC).", "PBEsol+U relaxation (28 atoms, 36 k-points, spin-polarised, 8 steps): 27 s on 16 vCPUs (AMD EPYC).", "PBEsol+U single point with band energies, 3 runs (28 atoms, 150 k-points, spin-polarised): from 22 s (bands at 23 k-points) to 36 s (bands at 65 k-points) on 16 vCPUs, summing to 81 s.", "PBEsol+U DFPT permittivity and Born charges with their ground state (28 atoms, 64 k-points, 64-point k-mesh for the field's response in a reduced basis, spin-polarised): 4.3 min on 16 vCPUs (AMD EPYC).", "phono3py and FourPhonon, phonon Boltzmann transport with three-phonon scattering and randomly sampled four-phonon processes, after a fit of force constants to given forces (14 atoms, 729 three-phonon q-points): 84 s on 16 vCPUs (Intel Xeon).", "Together these used 7.2 vCPU-hours."]}}